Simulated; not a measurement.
{"formula": "Ba2Mg6Sn3", "space_group": "P-62m", "property": "Mössbauer parameters", "of": {"nucleus": "119Sn"}, "method": {"name": "r²SCAN", "program": "dft", "known_error": "In our tests its isomer shifts missed 27 measured ones by 0.12 mm/s on average, and its splittings were typically a quarter off, and too large for tin(II)."}, "notes": ["The parameters are for atoms at rest. Velocities are for the γ ray of 23.87 keV. The splitting has the sign of eQVzz, for the excited level's tabulated quadrupole moment Q of −132 mb (Stone, IAEA, INDC(NDS)-0833, 2021).", "The isomer shift is against CaSnO₃ or SnO₂, from the density at the nucleus by a straight line that is fitted to the measured shifts of 27 sites. How well it ranks similar crystals hasn't been tested.", "Spin–orbit coupling is left out, which can move the gradients at and beside Sn. In our tests it moved some heavy elements' by next to nothing, and Bi's in Bi₂Se₃ by over half."], "structure": {"cell": {"a": 8.84, "c": 4.839}, "sites": [["Ba", "2c", "1/3", "2/3", 0], ["Mg", "3f", 0.1952, 0, 0], ["Mg", "3g", 0.7102, 0, 0.5], ["Sn", "3g", 0.3708, 0, 0.5]], "relaxed_in": "r²SCAN", "starting_structure": "a calculated one from the Alexandria database"}, "values": {"sites": {"Sn": {"isomer_shift_mm_per_s": 1.89, "quadrupole_splitting_mm_per_s": 0.58, "Vzz_1e21_V_per_m2": -6.95, "asymmetry": 0.23, "Vzz_axis": "along c"}}}, "ground_state": {"method": "r²SCAN", "program": "dft", "energy_above_hull_meV_per_atom": 28, "magnetic_order": "none"}, "notes_on_the_results": {"notes": ["By Löwdin's projections, Sn's valence shell holds 1.58 s and 3.95 p electrons, of which the p orbital along the axis of Vzz holds 1.35 electrons, and the two across it 1.30 each on average. These counts move charge from anions to cations, so they compare only between sites with like neighbours, and to about 0.03 electron. In our tests an imbalance of under 0.2 electron followed the gradient poorly. In a few test crystals an s electron was worth about +3.6 mm/s of shift, and a p electron −0.4."]}, "run_times": {"this_property": ["r²SCAN single point with electric field gradients (11 atoms, 832 k-points): 18 s on 16 vCPUs (AMD EPYC).", "r²SCAN single point with electric field gradients (11 atoms, 360 k-points): 30 s on 4 vCPUs (AMD EPYC).", "r²SCAN single point (11 atoms, 360 k-points): 45 s on 4 vCPUs (AMD EPYC).", "Together these used 9.8 vCPU-minutes."]}}